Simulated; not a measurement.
{"film": "amorphous In–Ga–Zn oxide (In:Ga:Zn = 2:1:1)", "defect": "one added H", "method": "Plane-wave PAW DFT in VASP 6.6.1, with the potentials In_d, Ga_d_GW, Zn, O and H, at 450 eV, in a periodic amorphous cell of about 72 metal atoms, made self-consistent at the one k-point (¼, ¼, ¼). Each run begins with a rough one in PBEsol, which in a charged cell gives a BRMIX warning, as it starts from neutral atoms. Every run is a single point at a structure that r²SCAN relaxed in our DFT code, in a cell that a learned potential had quenched. A defect's structure is a minimum from a search about one site. It needn't be the lowest there, nor its charge the stable one. The cell has one defect for about 100 O, and a uniform background cancels any charge. Its O are matched to the perfect film's by the least movement, which also names any vacant site, and a distance from the defect is from the nearest of that site and its H. The O K edge is the absorption of X-rays by one O's 1s electron, in the dipole approximation, as the mean of three polarisations. The cell is made self-consistent, without spin, with a whole 1s electron or half of one taken from that O and from the cell, in the meta-GGA r²SCAN or LAK. With that density held, the empty levels are found at four special k-points. A line's energy is its level, plus the cost in total energy of the whole hole in the same functional, plus one constant for each method, which puts crystalline ZnO's highest peak at 537.6 eV, the median of seven published spectra, which span 1.1 eV. Lines are Gaussians, 1 eV wide at half height, and there are no vibrations or excitations of a second electron. Everything is for 528 to 548 eV. The edge is where the cross-section first reaches 0.25 Mb, the mean energy is weighted by it, and a peak is a maximum that stands out by 3% of the highest. An initial-state shift is the depth of r²SCAN's 1s level with no hole, less the mean in the perfect cell. For that, the levels of the half of the atoms that lie furthest from the defect are aligned with the perfect cell's. The O is the hydroxyl's, or at a vacancy the one within 4 Å whose level the vacancy changes most, up or down. It's compared with the O at the same site of the perfect film. A film's spectrum would be the mean over all its O. The initial-state shifts aren't corrected for the charged defect's periodic images or background. In, Ga and Zn count as bonded to O within 2.65, 2.35 and 2.5 Å, and to H within 2.45, 2.2 and 2.25, and H to O within 1.3.", "film's_making": "The film is modelled by 8 cubic, periodic and stoichiometric cells of 171 atoms, with no surface and no hydrogen of their own. A learned potential cooled each from a melt, at 10 K/ps from 1,900 to 700 K, at no pressure. r²SCAN relaxed the cells to zero pressure, though a cube keeps a shear stress of about 1 GPa, and aged them: it put a vacancy (neutral, and +2) or a proton at each O, or a hydride beside each metal atom, relaxed, undid that and relaxed again, and kept any form that was over 0.04 eV lower with no O–O or metal–metal bond. A wider search can still find lower ones. A sputtered or ALD film isn't made so, and its structure may differ.", "known_errors": "At three sites in r²SCAN with a whole hole, a 3×3×3 mesh in place of the four k-points changed the cross-section by 1% on average, and moved the edge and peaks by at most 0.1 eV, though a faint peak can come or go. No larger cell was tried, and no second code has repeated a spectrum.", "lab_check": "Six measured peaks of crystalline β-Ga₂O₃, In₂O₃ and Mg(OH)₂ were compared with our nearest ones. On the scale that we had fixed beforehand, from the highest peaks of ZnO and MgO, r²SCAN's with a whole hole were 1.0 eV off on average, or 30% of the peaks' spacing, which misses our bar of 15%. That matched different peaks of MgO, so after seeing the spectra we set the scale here on ZnO alone. On it the miss is 0.5 eV (15%) with a whole hole in either functional, which is no fresh test. Half a hole does as well on the oxides, but gives no separate first peak in the hydroxide. The heights weren't checked, and we found no measured spectrum of a film like these or of a defect.", "series": "O K edges: added H atoms in amorphous In–Ga–Zn oxide (In:Ga:Zn = 2:1:1)", "cell": {"name": "cell 2, site 152", "atoms_with_no_defect": "In36 Ga18 Zn18 O99", "side_Å": 13.01, "film's_density_g/cm³": 6.1}, "charge": "+1", "hydrogen_is": "a hydroxyl", "atoms_within_4_Å_of_the_defect_or_described_below,_by_their_numbers_in_this_cell,_xyz_in_Å": "H 171: 0.00 0.00 0.00; O 114: 0.44 -0.62 -0.63; O 152: -0.63 1.20 1.19; In 3: 0.71 0.74 -2.36; Ga 49: 0.11 2.58 0.14; In 25: 0.35 -2.33 1.13; Ga 43: -2.29 0.05 1.27; O 89: -2.65 -0.50 -0.45; O 131: -1.20 -1.25 2.21; In 27: -0.97 -1.98 -1.83; O 140: -0.27 2.41 -1.63; O 154: 2.05 -1.13 1.90; O 159: 1.85 2.49 0.79; O 161: -1.19 -3.14 -0.06; In 30: 2.62 0.89 1.94; O 99: -1.07 -0.35 -3.20; O 78: 2.50 1.93 -2.19; O 137: 1.98 -3.34 0.03; O 82: 3.91 0.18 0.25; Zn 69: -0.40 -0.49 3.91; In 16: -1.38 2.56 2.71; O 160: 0.72 -2.94 -2.60", "about_this_form": ["The film doesn't go back once this defect is undone, so its changes include a lasting rearrangement."], "O": "atom 114", "is": "a hydroxyl's O", "neighbours_(and_how_many_O_each_metal_has)": "In at 2.22 Å (5 O), In at 2.30 Å (6 O), In at 2.45 Å (6 O); H at 0.986 Å", "from_the_defect_Å": 0.99, "in_the_perfect_film": "Ga at 1.97 Å (4 O), In at 2.19 Å (5 O), In at 2.24 Å (6 O), In at 2.34 Å (6 O)", "moved_from_there_Å": 0.36, "initial-state_shift_in_r²SCAN_eV": 0.79, "of_which_the_change_from_the_perfect_film_eV": 0.61, "absorption_in_the_perfect_film": {"cross-section_in_Mb_at_every_0.5_eV_from_528_eV": {"r²SCAN, whole hole": "0.00 0.00 0.00 0.00 0.00 0.02 0.09 0.24 0.42 0.61 0.78 0.95 1.03 0.79 0.56 0.61 0.73 0.81 0.97 1.02 0.89 0.81 0.72 0.62 0.53 0.45 0.38 0.32 0.31 0.30 0.29 0.31 0.37 0.43 0.42 0.37 0.32 0.29 0.27 0.25 0.26", "r²SCAN, half a hole": "0.00 0.00 0.00 0.00 0.01 0.04 0.12 0.26 0.45 0.64 0.80 1.00 1.00 0.79 0.68 0.68 0.69 0.80 1.03 1.21 1.27 1.18 1.00 0.84 0.73 0.62 0.49 0.43 0.40 0.36 0.34 0.38 0.47 0.52 0.48 0.42 0.37 0.33 0.30 0.30 0.31", "LAK, whole hole": "0.00 0.00 0.00 0.00 0.00 0.03 0.12 0.27 0.42 0.58 0.74 0.89 0.97 0.77 0.57 0.61 0.73 0.80 0.93 0.97 0.84 0.77 0.70 0.60 0.51 0.44 0.38 0.32 0.30 0.30 0.30 0.33 0.39 0.44 0.41 0.35 0.31 0.28 0.26 0.25 0.26"}, "peaks_in_eV_(and_Mb)": {"r²SCAN, whole hole": "533.9 (1.04), 537.3 (1.03), 544.7 (0.43)", "r²SCAN, half a hole": "533.7 (1.04), 537.9 (1.27), 544.5 (0.52)", "LAK, whole hole": "533.9 (0.97), 537.3 (0.98), 544.5 (0.44)"}, "edge_eV": {"r²SCAN, whole hole": 531.54, "r²SCAN, half a hole": 531.47, "LAK, whole hole": 531.43}, "mean_energy_eV": {"r²SCAN, whole hole": 538.2, "r²SCAN, half a hole": 538.43, "LAK, whole hole": 538.2}}, "absorption_with_the_defect": {"cross-section_in_Mb_at_every_0.5_eV_from_528_eV": {"r²SCAN, whole hole": "0.00 0.00 0.00 0.00 0.00 0.00 0.00 0.00 0.02 0.09 0.21 0.43 0.70 0.85 0.91 0.88 0.79 0.88 1.06 1.14 1.21 1.16 1.04 1.02 0.86 0.64 0.50 0.43 0.39 0.33 0.29 0.29 0.29 0.28 0.28 0.29 0.30 0.31 0.33 0.33 0.33", "r²SCAN, half a hole": "0.00 0.00 0.00 0.00 0.00 0.00 0.00 0.01 0.05 0.10 0.22 0.41 0.61 0.77 0.85 0.74 0.69 0.75 0.74 0.80 1.05 1.19 1.28 1.44 1.33 1.06 0.83 0.71 0.62 0.54 0.49 0.41 0.37 0.36 0.36 0.36 0.36 0.36 0.36 0.37 0.39", "LAK, whole hole": "0.00 0.00 0.00 0.00 0.00 0.00 0.00 0.00 0.02 0.08 0.19 0.36 0.63 0.82 0.90 0.95 0.88 0.91 1.06 1.13 1.16 1.15 1.02 0.98 0.86 0.65 0.51 0.42 0.38 0.33 0.28 0.27 0.28 0.29 0.28 0.29 0.30 0.32 0.32 0.33 0.33"}, "peaks_in_eV_(and_Mb)": {"r²SCAN, whole hole": "535.1 (0.92), 538.1 (1.22)", "r²SCAN, half a hole": "534.9 (0.85), 539.6 (1.45)", "LAK, whole hole": "535.4 (0.95), 538.2 (1.17)"}, "edge_eV": {"r²SCAN, whole hole": 533.1, "r²SCAN, half a hole": 533.1, "LAK, whole hole": 533.2}, "mean_energy_eV": {"r²SCAN, whole hole": 538.92, "r²SCAN, half a hole": 539.51, "LAK, whole hole": 538.95}}, "change_from_the_perfect_film_eV": {"edge": {"r²SCAN, whole hole": 1.57, "r²SCAN, half a hole": 1.64, "LAK, whole hole": 1.78}, "mean energy": {"r²SCAN, whole hole": 0.72, "r²SCAN, half a hole": 1.08, "LAK, whole hole": 0.75}}, "run_times": ["r²SCAN ground state, with core levels and field gradients, in VASP, 2 runs (171 to 172 atoms): 487 to 524 s each on 16 vCPUs (AMD EPYC, Intel Xeon).", "r²SCAN single point with a core hole, and its absorption at that density, in VASP, 2 runs (171 to 172 atoms): 1,798 to 2,280 s each on 16 vCPUs (AMD EPYC, Intel Xeon).", "r²SCAN single point with half a core hole, and its absorption at that density, in VASP, 2 runs (171 to 172 atoms): 2,794 to 2,925 s each on 16 vCPUs (AMD EPYC, Intel Xeon).", "LAK single point with a core hole, and its absorption at that density, in VASP, 2 runs (171 to 172 atoms): 2,240 to 2,772 s each on 16 vCPUs (AMD EPYC, Intel Xeon).", "LAK ground state, with core levels and field gradients, in VASP, 2 runs (171 to 172 atoms): 765 to 1,183 s each on 16 vCPUs (AMD EPYC)."]}